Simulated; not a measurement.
{"formula": "ZnMoN2", "space_group": "P6_3mc", "property": "effective masses", "method": {"name": "r²SCAN without spin–orbit coupling or phonons, as the bare bands' conductivity masses, averaged over each edge's carriers at 300 K", "program": "The DFT code and BoltzTraP2 26.3.1", "known_error": "Our tests don't cover masses that fail their checks, or that are from a gap under 0.1 eV."}, "notes": ["Carrier masses, by BoltzTraP2 on the DFT code's bands in r²SCAN without spin–orbit coupling, whose gap is 0.07 eV. They are averaged over the carriers in all of a band edge's valleys at 300 K, with one relaxation time. Below, k is in the reciprocal axes of the conventional cell. The figures in these notes are only a guide, and aren't given as values."], "caution": "Some of these results are doubtful; see the notes after them.", "values": {"electron_mass_mₑ": null, "hole_mass_mₑ": null}, "structure": {"cell": {"a": 2.915, "c": 11.409}, "sites": [["Zn", "2b", "1/3", "2/3", 0], ["Mo", "2b", "1/3", "2/3", 0.2294], ["N", "2b", "1/3", "2/3", 0.6125], ["N", "2b", "1/3", "2/3", 0.8355]], "relaxed_in": "r²SCAN", "starting_structure": "a calculated one from the Materials Project"}, "ground_state": {"method": "r²SCAN", "program": "dft", "energy_above_hull_meV_per_atom": 8, "magnetic_order": "none"}, "notes_on_the_results": {"notes": ["Electrons, whose edge lies at a point near k = (0.16, 0.16, 0): 0.61 mₑ in the ab plane and 0.29 along c, with a harmonic mean of 0.45. Their density-of-states mass, with all bands and valleys, is 1.54 mₑ. At the edge's own wavevector, the next band lies 1.34 eV higher. Among the states within 0.1 eV of the edge, that vertical distance falls to about 1.16 eV.", "Holes, whose edge lies at Γ: 0.61 mₑ in the ab plane and 0.54 along c, with a harmonic mean of 0.58. Their density-of-states mass, with all bands and valleys, is 0.58 mₑ. At the edge's own wavevector, the next band lies 1.95 eV lower. Among the states within 0.1 eV of the edge, that vertical distance falls to about 1.34 eV.", "With a gap under 0.1 eV the masses are unsure, since a slight error in the levels could close it, or change a light mass greatly.", "The remaining notes are on the crystal's structure and ground state.", "In r²SCAN, a gap as narrow as this crystal's is often half the real one, or less."]}, "run_times": {"this_property": ["r²SCAN single point with band energies, 6 runs (8 atoms, 363 k-points): from 4 s (bands at 1 k-point) to 29 s (bands at 175 k-points) on 4 vCPUs, summing to 97 s.", "BoltzTraP2, band interpolation and Boltzmann transport (8 atoms, 2 bands, 404 irreducible k-points): 7 s on 4 vCPUs (Intel Xeon).", "Together these used 6.9 vCPU-minutes."]}}